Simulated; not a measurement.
{"formula": "CoFeAlO4", "space_group": "P4_1", "property": "refractive index and optical absorption", "method": {"name": "r²SCAN+U by independent particles, moved to HSE06's gap, without excitons, local fields, phonons or spin–orbit coupling", "program": "dft", "known_error": "We have no test on magnets, and in our tests on 54 other crystals with direct gaps over 1.2 eV, it missed the refractive index measured below the gap by 3% on average."}, "notes": ["In a magnet one shift for all transitions is crude, and those within an ion's own shell, which colour many such crystals, are missing.", "The onsets share the error of HSE06's gap. In our tests on 44 magnetic insulators of 3d metals, HSE06 missed the measured gap, mostly an edge of absorption, by 0.7 eV on average, and was usually too wide.", "The remaining notes are on the crystal's structure and ground state.", "In our tests on oxides, the gap in r²SCAN with a U missed measured ones by 0.5 eV on average, and was about as often too wide as too narrow.", "r²SCAN+U can choose the wrong magnetic order, or give one to a crystal that really has none.", "With a U, an order of the d orbitals can distort a crystal far more than it really does."], "structure": {"cell": {"a": 5.853, "c": 8.244}, "sites": [["Co", "4a", 0.001, 0.2431, 0], ["Fe", "4a", 0.2402, 0.4994, 0.7524], ["Al", "4a", 0.2539, 0.2556, 0.3764], ["O", "4a", 0.0003, 0.2569, 0.2553], ["O", "4a", 0.003, 0.74, 0.2476], ["O", "4a", 0.256, 0.5048, 0.5054], ["O", "4a", 0.2601, 0.498, 0.9967]], "relaxed_in": "r²SCAN+U (U = 2.3 eV on Co and 2.5 eV on Fe)", "starting_structure": "a calculated one from the Open Quantum Materials Database"}, "values": {"refractive_index_at_long_wavelengths": 2.03, "electronic_permittivity": 4.13, "refractive_index_at_589_nm": 2.13, "refractive_index_at_589_nm_by_polarisation": {"across c": 2.14, "along c": 2.12}, "birefringence_at_long_wavelengths": 0.007, "birefringence_at_589_nm": 0.016, "abbe_number": null, "onset_of_direct_absorption_at_1_per_μm_eV": 2.61, "onset_above_band_gap_eV": 0.08, "onset_of_direct_absorption_at_10_per_μm_eV": 3.15, "direct_absorption_at_589_nm_per_μm": 0, "efficiency_of_an_ideal_solar_cell_0.5_μm_thick_by_direct_absorption_percent": 10.2}, "ground_state": {"method": "r²SCAN+U", "program": "dft", "energy_above_hull_meV_per_atom": 67, "magnetic_order": "ferromagnetic"}, "notes_on_the_results": {"notes": ["Every transition is moved up by 0.70 eV, which makes the least direct gap 2.55 eV, as in HSE06. The band gap in HSE06 is 2.53 eV, and without phonons nothing is absorbed between the two.", "The transition across r²SCAN+U's least direct gap, at M, is weak: its Kane energy 2|p|²/m is 0.03 eV, as a mean over polarisations (0.00 across c and 0.08 along c). The first transition at that point whose mean Kane energy is 1 eV or more lies 2.84 eV higher.", "Some polarisation reaches 1 per μm at 2.55 eV, and at 2.67 eV all of them do, a spread of 0.12 eV. By axis, it is first reached at 2.67 eV across c and 2.55 eV along c.", "Up to 10 eV, the mean ε₂, smoothed by 0.1 eV, has peaks of 1.4 at 3.2 eV, 1.7 at 4.5 eV and 4.4 at 7.5 eV.", "The mean index rises by 0.1556 from 656 to 486 nm, for an Abbe number of 7.3, which doesn't count, since the crystal absorbs at or near those wavelengths.", "Sunlight (AM1.5G) offers 5.9 mA/cm² above the band gap of 2.53 eV, of which a film 500 nm thick on a mirror, with no reflection at its front, absorbs 5.0. With only the radiative loss of a perfect absorber with that gap, a film's efficiency would be 10.2%.", "The remaining notes are on the crystal's structure and ground state.", "The crystal's structure is within 0.1 Å of space group P4_122.", "The crystal's relaxation began in space group P4_122 with 28 atoms in the primitive cell, and didn't keep that symmetry."]}, "run_times": {"this_property": ["HSE06 single point with band energies (28 atoms, 32 k-points, bands at 2 k-points, spin-polarised): 2.6 min on 16 vCPUs (Intel Xeon).", "r²SCAN+U single point with independent-particle optics (28 atoms, 150 k-points, 75-point k-mesh for the optics, 245 bands, k·p interpolation between the k-points, spin-polarised): 2.5 min on 16 vCPUs (Intel Xeon).", "r²SCAN+U single point with independent-particle optics (28 atoms, 150 k-points, 1 k-point for the optics, 77 empty bands, spin-polarised): 3.1 min on 16 vCPUs (Intel Xeon).", "Together these used 2.2 vCPU-hours."]}}